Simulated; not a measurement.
{"formula": "Pd4Cu7Au", "space_group": "P-3m1", "property": "Bader charges", "method": {"name": "r²SCAN, with Bader's analysis of the density", "program": "our DFT code", "known_error": "In our tests on over 100 crystals, our DFT code's and VASP's mean charges of an element differed by 0.01 e in the median, and by about 0.3 e at most, in perchlorates, where our DFT code's match a calculation with all the electrons."}, "notes": ["Sites are numbered by element in the order of the structure's list, and are given only where an element's atoms differ by 0.05 e or more.", "A Bader charge is not an oxidation state: in a salt it's usually smaller, and in an alloy it also counts how the atoms share the space.", "Our own script averages the atoms' charges, and gives any maximum of the density on a bond between two like atoms of a non-metal or metalloid to those atoms.", "Electrons between the atoms, as in an electride, count as an atom's unless the density has a maximum there.", "The values leave out spin–orbit coupling."], "structure": {"cell": {"a": 4.198, "c": 10.365}, "sites": [["Pd", "2d", "1/3", "2/3", 0.0769], ["Pd", "2d", "1/3", "2/3", 0.3347], ["Cu", "1a", 0, 0, 0], ["Cu", "2c", 0, 0, 0.2371], ["Cu", "2d", "1/3", "2/3", 0.5886], ["Cu", "2d", "1/3", "2/3", 0.8247], ["Au", "1b", 0, 0, 0.5]], "relaxed_in": "r²SCAN", "starting_structure": "a calculated one from the Alexandria database"}, "values": {"mean_charges_e": {"Pd": -0.27, "Cu": 0.21, "Au": -0.41}, "charges_of_unlike_sites_e": {"Cu1": 0.21, "Cu2": 0.19, "Cu3": 0.28, "Cu4": 0.17}, "mean_basin_volumes_Å3": {"Pd": 15.6, "Cu": 11.2, "Au": 17.6}}, "ground_state": {"method": "r²SCAN", "program": "our DFT code", "energy_above_hull_meV_per_atom": 43, "magnetic_order": "none"}, "run_times": {"this_property": ["Our DFT code, r²SCAN single point with Bader charges (12 atoms, 576 k-points): 34 s on 4 vCPUs (AMD EPYC)."]}}